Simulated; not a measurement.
{"formula": "ZrTiAs", "space_group": "I4/mmm", "property": "relaxed structure and formation energy", "method": {"name": "r²SCAN", "program": "dft", "known_error": "On compounds other than oxides and halides in our tests, it missed measured formation enthalpies by 0.06 eV per atom and volumes by 1.6% on average. Its competing phases and elements may have used any of our builds. Put on one zero, their energies agreed within 0.13 meV per atom in nine of ten, but about one magnetic run in fifty ended in another state."}, "notes": ["A learned potential took the relaxation's first steps, and DFT finished it. No distortion of lower symmetry was looked for, except any that an order of spins or orbitals brings, so the crystal may be unstable against one.", "The hull is built from a list of measured and predicted phases of these elements, in the same method. Most of those were relaxed by a learned potential and then loosely by DFT, which in a few left the potential's cell as it was.", "In our tests the cohesive energies of 22 transition metals missed by 0.4 eV per atom on average, and a compound carries its elements' errors in proportion.", "The states at the Fermi level are averaged over about 0.1 eV."], "values": {"formation_energy_eV_per_atom": -1.1, "energy_above_hull_meV_per_atom": 0, "cohesive_energy_eV_per_atom": 5.51, "band_gap_eV": 0.0, "states_at_fermi_level_per_eV_per_atom": 0.46, "unenhanced_sommerfeld_coefficient_mJ_per_K2_per_mol_of_atoms": 1.09, "density_g_per_cm3": 6.69, "volume_Å3_per_atom": 17.7, "magnetic_order": "none", "dimensions_of_bonding": 3, "is_polar": false, "nearest_neighbours_Å": {"Ti–Ti": 2.67, "Ti–As": 2.69, "Zr–As": 2.77}, "neighbours": {"Zr": "5 As (4 at 2.77 and 1 at 2.85 Å), 4 Ti at 3.27 Å and 8 Zr (4 at 3.40 and 4 at 3.78 Å)", "Ti": "4 Ti at 2.67 Å, 4 As at 2.69 Å and 4 Zr at 3.27 Å", "As": "4 Ti at 2.69 Å and 5 Zr (4 at 2.77 and 1 at 2.85 Å)"}, "lowest_mixture_of_other_formulas": [{"formula": "ZrTi3As2", "space_group": "I4mm", "share_of_atoms": 0.667, "formation_energy_eV_per_atom": -0.998, "structure_is_from": "the Materials Project"}, {"formula": "Zr7As4", "space_group": "C2/m", "share_of_atoms": 0.244, "formation_energy_eV_per_atom": -1.126, "structure_is_from": "the Materials Project"}, {"formula": "Zr3As", "space_group": "P4_2/n", "share_of_atoms": 0.089, "formation_energy_eV_per_atom": -0.834, "structure_is_from": "the Materials Project"}], "energy_above_that_mixture_meV_per_atom": -85}, "structure": {"cell": {"a": 3.778, "c": 14.875}, "sites": [["Zr", "4e", 0, 0, 0.1791], ["Ti", "4c", 0, 0.5, 0], ["As", "4e", 0, 0, 0.3709]], "relaxed_in": "r²SCAN", "before_relaxation": {"source": "a measured one from the Crystallography Open Database", "space_group": "I4/mmm", "cell": {"a": 3.793, "c": 14.802}, "sites": [["Zr", "4e", 0, 0, 0.179], ["Ti", "4c", 0, 0.5, 0], ["As", "4e", 0, 0, 0.3697]]}}, "measured": ["Measured at 295 K: a = 3.793 Å and c = 14.802 Å (Chemistry of Materials, 2001; COD 4000091). The relaxed volume is 0.3% smaller. In the measured cell, the relaxed fractional coordinates put every atom within 0.02 Å of its measured place."], "notes_on_the_results": {"notes": ["Through its 5 As, Zr shares edges with 8 Zr and 4 Ti, and corners with 4 Zr (Zr–As–Zr 149°) and 12 Ti. Through its 4 As, Ti shares edges with 4 Zr and 6 Ti, and corners with 12 Zr.", "The formation energy is relative to ω-Zr (lower in r²SCAN than its usual form), ω-Ti (lower in r²SCAN than its usual form) and black As (not its usual form).", "Another structure of this formula, one from OQMD in space group Pnma, lies 5 meV per atom above the crystal, which counts as a tie, and has nearly the same volume.", "The relaxed crystal is itself among the listed phases, one from the Materials Project, and the Materials Project or the COD lists a sample in its space group.", "No state is clearly lower than this one, of those found from nine collinear starts."]}, "run_times": {"relaxation_and_ground_state": ["The learned potential PET-MAD, first guess at the structure, which DFT may not use (6 atoms): 8 s on 4 vCPUs (Intel Xeon).", "r²SCAN single point, 12 runs: from 5 s (6 atoms, 400 k-points, light settings) to 6.0 min (12 atoms, 400 k-points, spin-polarised) on 4 vCPUs, summing to 7.9 min.", "r²SCAN single point, 3 runs (12 atoms, spin-polarised, light settings): from 6 s (200 k-points) to 73 s (288 k-points) on 16 vCPUs, summing to 94 s.", "r²SCAN relaxation (6 atoms, 400 k-points, 5 steps): 10 s on 4 vCPUs (Intel Xeon 6975P-C).", "r²SCAN single point with band energies (6 atoms, 512 k-points, bands at 184 k-points): 47 s on 4 vCPUs (AMD EPYC 7R43).", "Together these used 61 vCPU-minutes."]}}